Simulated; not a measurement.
{"formula": "RbLiMoO4", "space_group": "Cc", "property": "point defect", "of": {"defect": "F on O's site", "site": ["O", "4a", 0.236, 0.2118, 0.5693]}, "method": {"name": "HSE06 supercell at one k-point, with the atoms held where r²SCAN left them after a search in PBEsol, and corrected for its size", "program": "VASP 6.6.1, with our DFT code for the band gap and the permittivities, and pydefect 0.10.1 for the correction"}, "notes": ["Only the nearest neighbours are listed, so longer bonds may be left out.", "The remaining notes are on the crystal's structure and ground state.", "In a wide-gap oxide of Ti, V, Nb, Ta, Mo or W, the gap in r²SCAN is typically 0 to 15% below the measured edge of absorption, by our tests."], "caution": "Some of these results are doubtful; see the notes after them.", "structure": {"cell": {"a": 9.717, "b": 5.668, "c": 10.034, "beta": 111.07}, "sites": [["Rb", "4a", 0, 0.2187, 0], ["Li", "4a", 0.1194, 0.2407, 0.3708], ["Mo", "4a", 0.2444, 0.2499, 0.7468], ["O", "4a", 0.1152, 0.0594, 0.7783], ["O", "4a", 0.2022, 0.4546, 0.2739], ["O", "4a", 0.236, 0.2118, 0.5693], ["O", "4a", 0.4243, 0.1851, 0.8661]], "relaxed_in": "r²SCAN", "starting_structure": "a calculated one from the Materials Project"}, "values": {"host_band_gap_eV": 6.14, "stable_charges": [1, 0, -1], "transition_levels": [{"charges": "+1/0", "above_valence_band_eV": 3.9, "below_conduction_band_eV": 2.24}, {"charges": "0/-1", "above_valence_band_eV": 5.57, "below_conduction_band_eV": 0.57}]}, "ground_state": {"method": "r²SCAN", "program": "our DFT code", "energy_above_hull_meV_per_atom": 0, "magnetic_order": "none"}, "notes_on_the_results": {"notes": ["Charges from +1 to −1 were calculated, in a supercell of 56 atoms whose images lie 11.2 Å apart. There, at one mean-value k-point, away from Γ, VASP relaxed 14 defect structures with PBEsol, and then, with r²SCAN, the best at each charge that the defect held. A relaxation stops, often at its first step in the second functional, once it is predicted to gain under 4 meV more in the first or 8 meV in the second, and that gain is counted. One that runs out of steps may have up to 50 meV left. The size correction (after Kumagai and Oba) uses a static permittivity of 4.9 to 5.7 by axis. Of three sites it is on the one that is lowest at a charge of +1, by 0.00 and 0.01 eV in PBEsol. Its other charges were started only there, and on another site its levels may differ. Of the four sites that O has, only three were calculated.", "VASP then ran HSE06 on three of the defect's structures and on the perfect cell, with the atoms held. Those are the states that were stable in r²SCAN or might become so, and the hybrid hasn't tested any other charge. The valence-band top is the perfect cell's highest level, moved by r²SCAN's step from its k-point to the true top, and the gap of 6.1 eV is HSE06's by our DFT code.", "As the Fermi level rises through the gap, the defect's charge goes from +1 to 0, then −1. (+1/0) lies 3.90 eV above the valence-band top and 2.24 eV below the conduction-band bottom. (0/−1) lies 5.57 eV above the valence-band top and 0.57 eV below the conduction-band bottom.", "Counting from the valence-band top, the study from r²SCAN's energies, in the same gap, has (+1/0) at 3.92 eV; (0/−1) at 5.46 eV.", "At a charge of +1, it has 1 Mo at 1.91 Å and 1 Li at 1.98 Å, where O had 1 Mo at 1.77 Å and 1 Li at 1.91 Å. At a charge of 0, with one unpaired electron and 84% of the atoms' spin on one Mo, it has 1 Li at 1.89 Å and 1 Mo at 2.01 Å, where O had 1 Mo at 1.77 Å and 1 Li at 1.91 Å, and lies 0.9 Å off the site. At a charge of −1, it has 1 Li at 1.83 Å and 1 Mo at 2.14 Å, where O had 1 Mo at 1.77 Å and 1 Li at 1.91 Å, and lies 0.7 Å off the site, and one O atom has moved 1.2 Å off its site.", "In the study in r²SCAN, the last electron at a charge of −1 is bound hardly more deeply, if at all, than one that traps itself in the perfect crystal, which gains 1.07 eV with its self-interaction avoided. So it may belong or pass to the host, and that charge may not be stable. In such a compound of Mo, HSE06's gap may be too wide as well as too narrow, and the levels' depths err with it."], "on_the_method": {"known_error": "Twenty donors' levels were 0.13 eV from measured ones on average, but the eight deeper than 0.1 eV were 0.3 off and the worst 1.2."}}, "run_times": {"this_property": ["Our DFT code, r²SCAN single point (14 atoms, 32 k-points): 12 s on 4 vCPUs (Intel Xeon).", "Our DFT code, HSE06 single point with band energies (14 atoms, 24 k-points, bands at 2 k-points): 59 s on 16 vCPUs (Intel Xeon).", "Our DFT code, r²SCAN single point with band energies (14 atoms, 75 k-points, bands at 4 k-points): 20 s on 4 vCPUs (Intel Xeon).", "Our DFT code, r²SCAN DFPT Γ-point phonons, permittivity and Born charges with their ground state (14 atoms, 32 k-points, further k-points of its own for the field's response): 32 s on 16 vCPUs (AMD EPYC).", "pydefect, finite-size charge corrections, 15 runs: 1 to 3 s each on 4 vCPUs, summing to 32 s.", "Its runs, timed or not, include those on the perfect crystal, and the semilocal search for the defect's structures."]}}